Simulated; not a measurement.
{"title": "SiH₂Cl₂(g) → SiH₂Cl* + Cl*, at whichever two nearby dimer atoms give the lowest path (bare Si and bare Si) on Si(001)-2×1, strained by +1.5% in its plane", "sort": "dissociative adsorption", "process": "epitaxy on Si from the vapour, or its doping, pretreatment or contamination", "equation": "SiH₂Cl₂(g) → SiH₂Cl* + Cl*", "surface": "Si(001)-2×1, strained by +1.5% in its plane: rows of dimers, eight to a cell. It is clean. The site is whichever two nearby dimer atoms give the lowest path (Si and Si), which are bare. In the equation, * marks a group on the surface.", "molecules": ["dichlorosilane"], "series": [{"series": "dissociative adsorption, as the strain changes (reaction: SiH₂Cl₂(g) → SiH₂Cl* + Cl*; crystal: Si; face: (001)-2×1; cover of the other sites: none; at whichever two nearby dimer atoms give the lowest path (bare Si and bare Si))", "what_changes": "the strain", "here": "strained by +1.5% in its plane"}, {"series": "dissociative adsorption, as the reaction changes (crystal: Si; face: (001)-2×1; cover of the other sites: none; strain: strained by +1.5% in its plane; at whichever two nearby dimer atoms give the lowest path (bare Si and bare Si))", "what_changes": "the reaction", "here": "SiH₂Cl₂(g) → SiH₂Cl* + Cl*"}, {"series": "dissociative adsorption, as the crystal changes (reaction: SiH₂Cl₂(g) → SiH₂Cl* + Cl*; face: (001)-2×1; cover of the other sites: none; site: whichever two nearby dimer atoms give the lowest path; strain: strained by +1.5% in its plane)", "what_changes": "the crystal", "here": "Si, at whichever two nearby dimer atoms give the lowest path (bare Si and bare Si)"}], "method": {"slab": "The slab has 7 atomic layers, and was built, before its strain, at the bulk's r²SCAN+rVV10 lattice constants. Its lowest two layers are held, as is the underside's ending of H. The top's reconstruction and cover were chosen, and weren't tested against others. For this record DFT relaxed all but the 64 held atoms of the slab's 144 (Si₁₁₂H₃₂), in a periodic cell of 15.61 by 15.61 Å at 90° (2.44 nm²) that is 27.5 Å high.", "dft": "Plane-wave PAW DFT in our DFT code, with a cutoff of 510 eV (around which the plane waves fade out), the single k-point (0.25, 0.25), Gaussian smearing of 0.02 eV and a dipole correction. Each gas is one molecule in a box, at the same cutoff. Structures were converged on r²SCAN+rVV10's own forces, to 0.03 eV/Å unless a doubt says otherwise, by our optimiser, in which a learned potential only chooses the next point. Each energy is then a single point with a search for lower electronic states, magnetic ones included. The values in HSE06-D3(BJ), rev-vdW-DF2 and RPBE are such single points on r²SCAN+rVV10's structures, and not those methods' own minima or saddles. RPBE has no dispersion term, so can put a state that dispersion binds, as it does a large adsorbed molecule, far too high.", "search": "Paths were searched with the potential PET-MAD (PET-MAD-S 1.6, learned from r²SCAN without spin), with D3(BJ) added. From 10 choices of reacting atoms it relaxed 112 poses with the bonds half made, tried to climb from 16 of them to saddles, and drove the bonds from 10 other starts, and found 8 paths, repeats included. The choices were of these sorts: the two halves go to the two atoms of one dimer; the two halves go to neighbouring atoms of two dimers in one row; the two halves go to facing atoms of two dimer rows; the two halves go to opposite ends of two neighbouring dimers. 5 of the lowest paths were then tried in DFT. The record gives one that runs downhill from the gas if there is one, and otherwise the lowest, preferring those without side reactions. Each saddle has a negative curvature in DFT, and was followed down on both sides. A lower path, or another reaction altogether, may exist. Any barrier between the gas and the path's start wasn't searched for in DFT.", "zero_point_terms": "They are harmonic, from the vibrations of 11 atoms at and around the reacting bonds, with all the others held. Each is for r²SCAN+rVV10's own states, and needn't suit a method whose value is between others.", "warnings": "The optimiser's points go through the program's interface for dynamics, which can warn of a trajectory's energy whenever the search jumps to an unrelated structure. A real change of electronic state at a given structure shows against its single point, and is then listed as a doubt."}, "known_errors": ["This sort of step missed our check against measurements. Against 3 measured activation energies of hydrides' and HCl's sticking on Si(001) and Ge(001), with zero-point terms added and the lowest of our mechanisms for each, r²SCAN+rVV10 was off by 0.33 eV on average (98% of their mean size), and too low in each. On the same structures the error was 0.26 eV (77%) in HSE06-D3(BJ), 0.21 eV (62%) in rev-vdW-DF2, 0.19 eV (57%) in RPBE. An apparent activation energy of sticking is only a rough measure of the saddle's energy from the gas.", "In 94 random steps of this kind, a second search with two to four times the tries found a path more than 0.1 eV lower, or one with no barrier, in 6, where barriers averaged 1.0 eV. Six slower ones hadn't ended, and neither search can find a mechanism that wasn't among its routes.", "On our structures, mostly of non-metals, VASP's single points repeated 133 of r²SCAN+rVV10's barriers to 0.008 eV on average (1% of their mean size), and 159 reaction energies to 0.012 eV (1%). A finer k-mesh moved such values by under 0.01 eV on average (under 1%), and by 0.17 eV at most.", "Energies are electronic ones, extrapolated to no smearing, with no zero-point, thermal or entropy terms and no spin–orbit coupling. They hold for this slab and coverage, and the slab's size wasn't varied for this case."], "doubts": ["Some of these results are doubtful; see the notes after them."], "reacting_bonds": {"site_and_mechanism": "the two halves go to the two atoms of one dimer", "bonds_to_form": ["Si145–Si12", "Cl146–Si11"], "bonds_to_break": ["Si145–Cl146"]}, "outcome": "One saddle was found on the path.", "values": [{"quantity": "barrier", "definition": "The energy of the saddle less that of the path's start.", "eV": {"r²SCAN+rVV10": 0.13, "HSE06-D3(BJ)": 0.1, "rev-vdW-DF2": 0.15, "RPBE": 0.19}, "agreement": "The slab's 3 methods with dispersion span 0.05 eV, or 38% of r²SCAN+rVV10's value.", "zero_point_term_to_add_eV": {"r²SCAN+rVV10": 0.0}}, {"quantity": "saddle's energy from the gas", "definition": "The energy of the saddle less that of the reactants apart. It's negative where the saddle lies below the gas's level.", "eV": {"r²SCAN+rVV10": -0.29, "HSE06-D3(BJ)": -0.45, "rev-vdW-DF2": -0.27, "RPBE": 0.31}, "agreement": "The slab's 3 methods with dispersion agree on the sign, and span 0.18 eV, or 62% of r²SCAN+rVV10's value. RPBE, without dispersion, has the opposite sign to r²SCAN+rVV10.", "zero_point_term_to_add_eV": {"r²SCAN+rVV10": 0.01}}, {"quantity": "reverse barrier", "definition": "The energy of the saddle less that of the path's end.", "eV": {"r²SCAN+rVV10": 2.11, "HSE06-D3(BJ)": 2.11, "rev-vdW-DF2": 1.97, "RPBE": 1.9}, "agreement": "The slab's 3 methods with dispersion span 0.14 eV, or 7% of r²SCAN+rVV10's value.", "zero_point_term_to_add_eV": {"r²SCAN+rVV10": -0.01}}, {"quantity": "largest rise", "definition": "Each method's own largest rise from one state to a later one, between the reactants and the products, among the states that it calculated. In r²SCAN+rVV10 it's from the path's start to the saddle.", "eV": {"r²SCAN+rVV10": 0.13, "HSE06-D3(BJ)": 0.1, "rev-vdW-DF2": 0.15, "RPBE": 0.31}, "agreement": "The slab's 3 methods with dispersion span 0.05 eV, or 38% of r²SCAN+rVV10's value.", "zero_point_term_to_add_eV": {"r²SCAN+rVV10": 0.0}}, {"quantity": "adsorption energy", "definition": "The energy of the path's start less that of the reactants apart. It's negative where the gas binds, before it reacts. Only places near the reacting sites were searched.", "eV": {"r²SCAN+rVV10": -0.42, "HSE06-D3(BJ)": -0.54, "rev-vdW-DF2": -0.42, "RPBE": 0.12}, "agreement": "The slab's 3 methods with dispersion agree on the sign, and span 0.12 eV, or 29% of r²SCAN+rVV10's value. RPBE, without dispersion, has the opposite sign to r²SCAN+rVV10.", "zero_point_term_to_add_eV": {"r²SCAN+rVV10": 0.02}}, {"quantity": "reaction energy", "definition": "The energy of the path's end less that of the reactants apart. It's negative where the step releases energy. The product is the minimum in which this path ends, and may not be the lowest.", "eV": {"r²SCAN+rVV10": -2.4, "HSE06-D3(BJ)": -2.55, "rev-vdW-DF2": -2.23, "RPBE": -1.59}, "agreement": "The slab's 3 methods with dispersion agree on the sign, and span 0.32 eV, or 13% of r²SCAN+rVV10's value. RPBE, without dispersion, has the same sign as r²SCAN+rVV10.", "zero_point_term_to_add_eV": {"r²SCAN+rVV10": 0.02}}], "rate_constants": {"about": "log₁₀ of rates in s⁻¹ over one saddle at one site, by harmonic transition-state theory. Each takes its method's energies, and r²SCAN+rVV10's quantum vibrations of the atoms that the zero-point terms cover, with those under 50 cm⁻¹ raised to that. The spread is that of the methods with dispersion. It isn't the whole error, since tunnelling, other paths, anharmonic motion and the other atoms' entropy are left out. None is given where a barrier is too low for the theory, or from a molecule that the method binds by under 3kT. They haven't been checked against measurements, and aren't rates of growth or etching.", "tables": [{"of": "From the gas over the saddle. It's for a free site and an ideal gas at 1 Torr, and holds while adsorbed molecules mostly desorb again. None is given where they would mostly fill the site.", "rates": [{"celsius": 400, "log10_per_second": {"r²SCAN+rVV10": 2.8, "HSE06-D3(BJ)": 3.9, "rev-vdW-DF2": 2.6, "RPBE": -1.7}, "spread_in_decades": 1.3}, {"celsius": 600, "log10_per_second": {"r²SCAN+rVV10": 2.5, "HSE06-D3(BJ)": 3.4, "rev-vdW-DF2": 2.3, "RPBE": -1.0}, "spread_in_decades": 1.1}, {"celsius": 800, "log10_per_second": {"r²SCAN+rVV10": 2.4, "HSE06-D3(BJ)": 3.1, "rev-vdW-DF2": 2.2, "RPBE": -0.5}, "spread_in_decades": 0.9}, {"celsius": 1000, "log10_per_second": {"r²SCAN+rVV10": 2.3, "HSE06-D3(BJ)": 2.9, "rev-vdW-DF2": 2.2, "RPBE": -0.1}, "spread_in_decades": 0.7}]}, {"of": "From the path's start over the saddle. The molecule can desorb instead, so this doesn't rank gases by how readily they react.", "rates": [{"celsius": 400, "log10_per_second": {"r²SCAN+rVV10": 11.0, "HSE06-D3(BJ)": 11.2, "rev-vdW-DF2": 10.8, "RPBE": null}, "spread_in_decades": 0.4}, {"celsius": 600, "log10_per_second": {"r²SCAN+rVV10": 11.2, "HSE06-D3(BJ)": 11.4, "rev-vdW-DF2": 11.1, "RPBE": null}, "spread_in_decades": 0.3}, {"celsius": 800, "log10_per_second": {"r²SCAN+rVV10": 11.3, "HSE06-D3(BJ)": 11.5, "rev-vdW-DF2": 11.2, "RPBE": null}, "spread_in_decades": 0.3}, {"celsius": 1000, "log10_per_second": {"r²SCAN+rVV10": 11.4, "HSE06-D3(BJ)": 11.5, "rev-vdW-DF2": 11.3, "RPBE": null}, "spread_in_decades": 0.2}]}, {"of": "Backwards from the path's end over the saddle.", "rates": [{"celsius": 400, "log10_per_second": {"r²SCAN+rVV10": -3.4, "HSE06-D3(BJ)": -3.4, "rev-vdW-DF2": -2.3, "RPBE": -1.8}, "spread_in_decades": 1.1}, {"celsius": 600, "log10_per_second": {"r²SCAN+rVV10": 0.2, "HSE06-D3(BJ)": 0.3, "rev-vdW-DF2": 1.1, "RPBE": 1.4}, "spread_in_decades": 0.9}, {"celsius": 800, "log10_per_second": {"r²SCAN+rVV10": 2.5, "HSE06-D3(BJ)": 2.5, "rev-vdW-DF2": 3.2, "RPBE": 3.5}, "spread_in_decades": 0.7}, {"celsius": 1000, "log10_per_second": {"r²SCAN+rVV10": 4.1, "HSE06-D3(BJ)": 4.1, "rev-vdW-DF2": 4.6, "RPBE": 4.9}, "spread_in_decades": 0.5}]}]}, "notes": ["A separate search over sites and conformers found no product of this equation alone that lies more than 0.05 eV below this path's.", "HSE06-D3(BJ)'s values are less sure, since the program warned of the surface before the step, the path's start, the saddle and the path's end (dispersion reference change)."], "states": {"about": "All of these are r²SCAN+rVV10's, unless a key names another method. An atom's number is its place in the cell, and a bonded neighbour is any atom within about 1.3 times the sum of the covalent radii, which at a saddle can be a mere contact. Energies count from the surface before the step, with any arriving gas far away. An imaginary wavenumber is from DFT's curvature along a direction that the optimiser's model gave, so its size is a lower limit. Stiff vibrations are the harmonic ones above 1300 cm⁻¹, of the atoms around the reacting bonds alone. Bader's charges are left out where their basins were doubtful, and on a slab with covalent bonds between like atoms, where their signs can mislead. Löwdin's are on another scale, and are too positive by the electrons that their orbitals miss, as their mean shows. A slab's gap and edges are those of the whole thin slab at its k-points, surface states and underside included, so they aren't the material's own. Those points omit Γ, so they can overstate even the slab's gap, and serve only to compare states. Where a molecule has no bound empty level, its LUMO is a state of its box. The dipole is the whole cell's, and is positive where its positive end is on top.", "in_order": [{"state": "the surface before the step", "is": "a minimum", "bonded_neighbours_Å": {"Si11": "Si12 2.33, Si27 2.35, Si23 2.35", "Si12": "Si11 2.33, Si24 2.39, Si28 2.39"}, "loewdin_charges_e": {"Si11": 0.23, "Si12": -0.12, "mean of all atoms": 0.04}, "gap_eV": {"r²SCAN+rVV10": 0.42, "HSE06-D3(BJ)": 0.79}, "band_edges_from_the_vacuum_eV": {"r²SCAN+rVV10": {"highest_filled": -5.27, "lowest_empty": -4.85}, "HSE06-D3(BJ)": {"highest_filled": -5.43, "lowest_empty": -4.64}}, "dipole_e_Å": -0.34}, {"state": "the arriving gas", "is": "a molecule of SiH₂Cl₂", "lengths_Å": {"Si145–Cl146": 2.04}, "stiff_vibrations_per_cm": [2268, 2280], "bonded_neighbours_Å": {"Si145": "H148 1.47, H149 1.47, Cl146 2.04, Cl147 2.04", "Cl146": "Si145 2.04"}, "loewdin_charges_e": {"Si145": 0.97, "Cl146": -0.24, "mean of all atoms": 0.07}, "homo_lumo_gap_eV": {"r²SCAN+rVV10": 7.38, "HSE06-D3(BJ)": 8.03}}, {"state": "the path's start", "is": "a minimum", "energy_eV": -0.42, "lengths_Å": {"Si145–Si12": 3.8, "Cl146–Si11": 2.62, "Si145–Cl146": 2.1}, "stiff_vibrations_per_cm": [2276, 2306], "bonded_neighbours_Å": {"Si11": "Si23 2.36, Si27 2.36, Si12 2.39, Cl146 2.62", "Si12": "Si11 2.39, Si28 2.40, Si24 2.40", "Si145": "H148 1.47, H149 1.47, Cl147 2.02, Cl146 2.10", "Cl146": "Si145 2.10, Si11 2.62"}, "loewdin_charges_e": {"Si11": 0.25, "Si12": -0.19, "Si145": 0.94, "Cl146": -0.12, "mean of all atoms": 0.04}, "gap_eV": {"r²SCAN+rVV10": 0.46, "HSE06-D3(BJ)": 0.83}, "dipole_e_Å": 0.17}, {"state": "the saddle", "is": "a saddle", "energy_eV": -0.29, "lengths_Å": {"Si145–Si12": 3.08, "Cl146–Si11": 2.38, "Si145–Cl146": 2.18}, "angles_deg": {"Cl146–Si145–Si12": 80, "Si145–Cl146–Si11": 105}, "imaginary_wavenumber_per_cm": 116, "stiff_vibrations_per_cm": [2229, 2274], "bonded_neighbours_Å": {"Si11": "Si23 2.36, Si27 2.37, Si12 2.38, Cl146 2.38", "Si12": "Si11 2.38, Si24 2.38, Si28 2.39", "Si145": "H148 1.47, H149 1.48, Cl147 2.04, Cl146 2.18", "Cl146": "Si145 2.18, Si11 2.38"}, "loewdin_charges_e": {"Si11": 0.26, "Si12": -0.18, "Si145": 0.86, "Cl146": -0.07, "mean of all atoms": 0.04}, "gap_eV": {"r²SCAN+rVV10": 0.47, "HSE06-D3(BJ)": 0.84}, "dipole_e_Å": -0.02}, {"state": "the path's end", "is": "a minimum", "energy_eV": -2.4, "lengths_Å": {"Si145–Si12": 2.33, "Cl146–Si11": 2.08, "Si145–Cl146": 3.98}, "stiff_vibrations_per_cm": [2216, 2232], "bonded_neighbours_Å": {"Si11": "Cl146 2.08, Si27 2.38, Si23 2.38, Si12 2.41", "Si12": "Si145 2.33, Si28 2.37, Si24 2.37, Si11 2.41", "Si145": "H148 1.48, H149 1.48, Cl147 2.08, Si12 2.33", "Cl146": "Si11 2.08"}, "loewdin_charges_e": {"Si11": 0.37, "Si12": 0.0, "Si145": 0.65, "Cl146": -0.24, "mean of all atoms": 0.04}, "gap_eV": {"r²SCAN+rVV10": 0.49, "HSE06-D3(BJ)": 0.87}, "dipole_e_Å": -0.36}]}, "structures": {"about": "Positions in Å of the reacting groups and the atoms that hold them, with the vacuum along +z. The slab is periodic in its plane, so two bonded atoms may be printed a cell apart. The minima and saddles are r²SCAN+rVV10's.", "the path's start": "Si11 8.75 7.80 14.56; Si12 11.06 7.81 15.17; Si23 7.93 5.76 13.70; Si24 11.58 5.97 13.73; Si27 7.93 9.84 13.69; Si28 11.58 9.64 13.71; Si145 9.01 7.81 18.37; Cl146 7.53 7.82 16.88; Cl147 9.90 6.00 18.41; H148 9.96 8.88 18.05; H149 8.24 8.01 19.61", "the saddle": "Si11 8.69 7.80 14.60; Si12 11.01 7.80 15.08; Si23 7.92 5.75 13.70; Si24 11.59 5.94 13.71; Si27 7.93 9.85 13.70; Si28 11.59 9.66 13.71; Si145 9.99 7.73 17.98; Cl146 8.09 7.80 16.91; Cl147 10.93 5.93 18.00; H148 10.76 8.97 17.86; H149 9.30 7.74 19.29", "the path's end": "Si11 8.49 7.80 14.84; Si12 10.90 7.80 14.87; Si23 7.92 5.79 13.70; Si24 11.59 5.89 13.66; Si27 7.92 9.81 13.70; Si28 11.60 9.72 13.67; Si145 11.80 7.72 17.02; Cl146 7.82 7.80 16.82; Cl147 13.85 7.44 16.79; H148 11.61 8.98 17.78; H149 11.29 6.57 17.79"}, "notes_on_the_results": {"doubts": ["One of the potential's lowest adsorbed complexes reacted as DFT relaxed it, by this step or another, so there may be a way with no barrier, or a deeper well before the saddle."]}, "run_times": ["relaxations with the learned potential PET-MAD and D3(BJ) (144 atoms): 79 s on 8 vCPUs (AMD EPYC).", "r²SCAN+rVV10 relaxation in our DFT code, with the learned potential PET-MAD choosing the steps, 13 runs (144 to 149 atoms): 84 to 707 s each on 16 vCPUs (AMD EPYC, Intel Xeon, Intel Xeon Platinum 8259CL).", "r²SCAN+rVV10 single point in our DFT code, with a search for lower electronic states, 16 runs (144 to 149 atoms): 157 to 976 s each on 16 vCPUs (AMD EPYC, Intel Xeon, Intel Xeon 6975P-C).", "search for the step's paths with the learned potential PET-MAD and D3(BJ) (149 atoms): 3,729 s on 16 vCPUs (AMD EPYC).", "r²SCAN+rVV10 relaxation of a molecule in our DFT code, with the learned potential PET-MAD choosing the steps (5 atoms): 17 s on 8 vCPUs (AMD EPYC).", "r²SCAN+rVV10 single point of a molecule in our DFT code, with a search for lower electronic states (5 atoms): 21 s on 8 vCPUs (AMD EPYC).", "r²SCAN+rVV10 search for saddles and their ends in our DFT code, with the learned potential PET-MAD choosing the steps (149 atoms): 5,133 s on 16 vCPUs (AMD EPYC).", "rev-vdW-DF2 single point of a molecule in our DFT code, with a search for lower electronic states (5 atoms): 11 s on 8 vCPUs (AMD EPYC).", "RPBE single point of a molecule in our DFT code, with a search for lower electronic states (5 atoms): 7 s on 8 vCPUs (AMD EPYC).", "HSE06-D3(BJ) single point of a molecule in our DFT code, with a search for lower electronic states (5 atoms): 16 s on 8 vCPUs (AMD EPYC).", "rev-vdW-DF2 single point in our DFT code, with a search for lower electronic states (144 atoms): 115 s on 16 vCPUs (AMD EPYC).", "RPBE single point in our DFT code, with a search for lower electronic states (144 atoms): 66 s on 16 vCPUs (AMD EPYC).", "HSE06-D3(BJ) single point in our DFT code, with a search for lower electronic states (144 atoms): 23 s on one H200.", "rev-vdW-DF2 single points on 3 structures in our DFT code, with a search for lower electronic states (149 atoms): 307 s on 16 vCPUs (AMD EPYC).", "RPBE single points on 3 structures in our DFT code, with a search for lower electronic states (149 atoms): 248 s on 16 vCPUs (AMD EPYC).", "HSE06-D3(BJ) single points on 3 structures in our DFT code, with a search for lower electronic states (149 atoms): 66 s on one H200.", "r²SCAN+rVV10 force constants by finite differences in our DFT code, 4 runs (144 to 149 atoms): 466 to 1,340 s each on 16 vCPUs (AMD EPYC).", "r²SCAN+rVV10 force constants by finite differences in our DFT code (5 atoms): 58 s on 8 vCPUs (AMD EPYC).", "search for the lowest product with the learned potential PET-MAD and D3(BJ) (149 atoms): 452 s on 16 vCPUs (AMD EPYC)."]}